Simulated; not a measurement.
{"material": "La₀.₅Y₀.₅GaO₃/BaGeO₃ on La₀.₅Y₀.₅GaO₃(001)", "family": "junctions of perovskite oxides", "design": {"substrate": "La0.5Y0.5GaO3", "face": "001", "first": "La0.5Y0.5GaO3", "second": "BaGeO3"}, "method": "PAW at 520 eV. Each layer is relaxed in r²SCAN as a strained bulk crystal. Its band edges are those of a dielectric-dependent hybrid, which is PBE0 with its share of exact exchange set once to the inverse of the layer's electronic permittivity in r²SCAN. r²SCAN adds the shifts from a finer k-mesh and from spin–orbit coupling. The potentials at the atoms of an r²SCAN superlattice line up the two layers, whose middles are held while the interfaces relax, and the barriers are the mean of its two interfaces'.", "check_against_measurements": {"summary": "The barrier for holes was compared with five measured junctions (Schafranek et al., 2011; Treske et al., 2015; Baniecki et al., 2017; Kim et al., 2019; Hoffmann et al., 2026), which are too few for a verdict. Two of the five are photoemission values that their authors think 0.3 and 0.4 eV too small, and two more junctions were left out since laboratories disagree. Its mean error was 0.58 eV in a value, more than the measured values' mean size of 0.34 eV, and 0.43 eV in a change between two junctions, which beats predicting no change (0.73 eV) only through one of the five. Two barriers calculated as 1.1 eV were measured as 0.16 and 0.30 eV, and one calculated as −0.54 eV as 0.15 eV. HSE06, which hadn't been chosen beforehand, did better on the same five, with 0.37 eV in a value and 0.16 eV in a change. The barrier for electrons did worse than predicting no change, with a mean error of 1.2 eV on six junctions, whose values were derived from valence offsets and gaps, or from tunnelling fits that their authors call underestimates (Kim et al., 2017 and 2019; Cho et al., 2021). Alloys and the gaps are unchecked.", "properties": {"barrier for holes": {"bar": "missed, with too few cases, an error in a change of 0.43 eV, against a bar of 0.35 and 0.73 for predicting no change, and an error in a value of 0.58 eV, against a bar of 0.17", "least_change_taken_as_resolved": "0.75 eV"}}, "failed": {"barrier for electrons": "an error in a change of 0.83 eV, against a bar of 0.13 and 0.27 for predicting no change"}}, "no_result": "A layer has next to no gap in r²SCAN, so it has no permittivity to set the hybrid by.", "run_times": ["r²SCAN relaxation of a strained layer in the DFT code, 4 runs (20 atoms): 45 to 64 s each on 16 vCPUs (AMD EPYC).", "r²SCAN bands and permittivity of a strained layer in the DFT code (20 atoms): 56 s on 16 vCPUs (AMD EPYC).", "r²SCAN bands and permittivity of a strained layer in the DFT code, with no result: 6 s on 16 vCPUs (AMD EPYC).", "r²SCAN relaxation of the superlattice (120 atoms): 336 s on 16 vCPUs (AMD EPYC)."]}